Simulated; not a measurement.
{"formula": "KNO3", "space_group": "Pnma", "property": "the electronic and static permittivities, Born charges and optical vibrations at Γ", "method": {"name": "the dielectric response, starting from the crystal as relaxed in r²SCAN", "program": "our DFT code", "run_in": "r²SCAN", "as_run": ["Our DFT code calculated the response to a field and the vibrations at Γ by perturbation theory in r²SCAN, for the relaxed crystal."], "by_quantity": ["birefringence: r²SCAN, of the electrons alone, at long wavelengths; in size", "refractive index: r²SCAN, of the electrons alone, at long wavelengths"], "in_general": "Perturbation theory gives the electronic permittivity and, except in most magnets, the Born charges. Where it can't take the ground state's functional, another stands in. Harmonic vibrations give the ions' part. Against measurements, r²SCAN's electronic permittivity was typically 5% off (HSE06's 2%), at worst 31% high or 66% low, and the top frequency 3%. Across 120 crystals, r²SCAN's static permittivity was typically 4% off below 20, and 21% above. Our DFT code gives the electrons' response and force constants. A repeat uses VASP. Our own scripts take slopes where runs give only forces or Berry phases, impose symmetry and sum rules, find the modes, and apply Gonze and Lee's formulas."}, "notes": ["Our DFT code calculated the response to a field and the vibrations at Γ by perturbation theory in r²SCAN, for the relaxed crystal."], "values": {"electronic_permittivity": 2.08, "static_permittivity": 4.2, "refractive_index": 1.442, "birefringence": 0.162, "lowest_optical_vibration_at_Γ_in_cm⁻¹": 57, "highest_vibration_at_Γ_without_the_longitudinal_shift_in_cm⁻¹": 1472, "highest_vibration_at_Γ_with_the_longitudinal_shift_in_cm⁻¹": 1478}, "structure": {"cell": {"a": 6.226, "b": 5.421, "c": 9.198}, "sites": [["K", "4c", 0.2457, 0.25, 0.0836], ["N", "4c", 0.0915, 0.25, 0.7462], ["O", "4c", 0.095, 0.25, 0.6099], ["O", "8d", 0.0917, 0.0496, 0.8144]], "relaxed_in": "r²SCAN", "starting_structure": "a measured one from the Crystallography Open Database"}, "notes_on_the_results": {"notes": ["Electronic permittivity ε∞, with the ions held: 1.77 along a, 2.23 along b and 2.23 along c, with a mean of 2.08. Well below the gap and above the vibrations, the mean gives a refractive index of 1.442, and the birefringence is 0.162.", "Born charges in e, as means over directions: K +1.19, N +1.70 (principal values +0.22, +2.43 and +2.45), O1 −0.96 (principal values −1.75, −0.70 and −0.43), O2 −0.96 (principal values −1.75, −0.71 and −0.44).", "Static permittivity, with the ions free and the cell held: 3.83 along a, 4.42 along b and 4.35 along c, with a mean of 4.20. Of the 2.12 that the ions add to the mean, 0.68 comes from the vibration at 123 cm⁻¹ (kinetic energy 61% K and 30% O), 0.59 from that at 155 cm⁻¹ (57% K and 35% O) and 0.56 from that at 160 cm⁻¹ (58% K and 34% O). The polar vibrations' mean frequency, weighted by what each adds and taken over inverse squares, is 148 cm⁻¹. That leaves out those under 123 cm⁻¹, which together add only 0.09.", "Optical vibrations at Γ, without the longitudinal shift, run from 57 to 1472 cm⁻¹, and number 57. The lowest one's kinetic energy is 52% O, 34% K and 15% N, and the highest one's 70% N and 30% O. With the field that a long polar wave brings, the highest frequency in any direction is 1478 cm⁻¹."]}, "run_times": {"this_calculation": ["Our DFT code, r²SCAN DFPT Γ-point phonons, permittivity and Born charges with their ground state (20 atoms, 36 k-points, further k-points of its own for the field's response): 32 s on 16 vCPUs (Intel Xeon)."]}}